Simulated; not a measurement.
{"formula": "V4AuGeC2", "space_group": "P-6m2", "property": "plasma frequency and Fermi velocity", "method": {"name": "r²SCAN", "program": "The DFT code and BoltzTraP2 26.3.1", "known_error": "In our tests on 28 metals, its plasma frequencies missed the measured ones by 13% in the median and were mostly too high, most of all in the magnets Fe and FeSn, at 1.7 and 2.6 times the measured."}, "notes": ["BoltzTraP2 interpolated the bands from 208 irreducible k-points. The sums over the Fermi surface are at 300 K, without spin–orbit coupling. The plasma frequency is Drude's, unscreened. All electrons are taken to have one mean free path λ, which isn't calculated. Correlations that make electrons heavier are left out."], "structure": {"cell": {"a": 2.97, "c": 12.646}, "sites": [["V", "2g", 0, 0, 0.3437], ["V", "2h", "1/3", "2/3", 0.1762], ["Au", "1a", 0, 0, 0], ["Ge", "1d", "1/3", "2/3", 0.5], ["C", "2i", "2/3", "1/3", 0.2576]], "relaxed_in": "r²SCAN", "starting_structure": "a calculated one from the Open Quantum Materials Database"}, "values": {"plasma_frequency_eV": 3.44, "rms_fermi_velocity_1e5_m_per_s": 2.89, "resistivity_times_mean_free_path_1e-16_ohm_m2": 13.1, "lowest_plasma_frequency_eV": 2.85, "highest_plasma_frequency_eV": 3.7, "resistivity_times_mean_free_path_along_best_axis_1e-16_ohm_m2": 11.4, "resistivity_times_mean_free_path_along_worst_axis_1e-16_ohm_m2": 18.5}, "ground_state": {"method": "r²SCAN", "program": "dft", "energy_above_hull_meV_per_atom": 31, "magnetic_order": "none"}, "notes_on_the_results": {"notes": ["The plasma frequency is 3.70 eV in the ab plane and 2.85 along c, with a root mean square of 3.44. On their own k-mesh, these sums have 0.66 states per eV and atom at the Fermi level.", "The resistivity times λ is 11.4 × 10⁻¹⁶ Ω m² in the ab plane and 18.5 along c, with a harmonic mean of 13.1."]}, "run_times": {"this_property": ["r²SCAN single point with band energies, 2 runs (8 atoms, 676 k-points): 20 s (bands at 90 k-points) and 28 s (bands at 208 k-points) on 4 vCPUs (AMD EPYC).", "r²SCAN single point with band energies (8 atoms, 676 k-points, bands at 320 k-points): 12 s on 16 vCPUs (AMD EPYC).", "BoltzTraP2, band interpolation and Boltzmann transport, 2 runs (8 atoms, 7 bands): 4 s (208 irreducible k-points) and 6 s (90 irreducible k-points) on 4 vCPUs (Intel Xeon).", "Together these used 7.1 vCPU-minutes."]}}